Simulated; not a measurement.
{"formula": "FeSc7Br12", "space_group": "R-3", "property": "refractive index and optical absorption", "method": {"name": "r²SCAN+rVV10 by independent particles, moved to HSE06's gap, without excitons, local fields, phonons or spin–orbit coupling", "program": "dft", "known_error": "We have no test on magnets, and in our tests on 54 other crystals with direct gaps over 1.2 eV, it missed the refractive index measured below the gap by 3% on average."}, "notes": ["HSE06 can hold up moments and open a false gap in a compound that is really a metal, as many with one d electron or a mixed valence are.", "The onsets share the error of HSE06's gap. In our tests on 44 magnetic insulators of 3d metals, HSE06 missed the measured gap, mostly an edge of absorption, by 0.7 eV on average, and was usually too wide.", "The remaining notes are on the crystal's structure and ground state.", "Without a U, the gap in r²SCAN+rVV10 of a compound with moments on an open d shell can be several times too narrow.", "r²SCAN+rVV10 can choose the wrong magnetic order, or give one to a crystal that really has none."], "caution": "Some of these results are doubtful; see the notes after them.", "values": {"refractive_index_at_long_wavelengths": 2.8, "electronic_permittivity": 7.99, "refractive_index_at_589_nm": 2.92, "refractive_index_at_589_nm_by_polarisation": {"across c": 2.93, "along c": 2.9}, "birefringence_at_long_wavelengths": 0.881, "birefringence_at_589_nm": 0.083, "abbe_number": null, "onset_of_direct_absorption_at_1_per_μm_eV": 0.58, "onset_above_band_gap_eV": 0.11, "onset_of_direct_absorption_at_10_per_μm_eV": 2.13, "direct_absorption_at_589_nm_per_μm": 8.4, "efficiency_of_an_ideal_solar_cell_0.5_μm_thick_by_direct_absorption_percent": 9.7}, "structure": {"cell": {"a": 13.814, "c": 9.507}, "sites": [["Fe", "3a", 0, 0, 0], ["Sc", "3b", 0, 0, 0.5], ["Sc", "18f", 0.0451, 0.1619, 0.8608], ["Br", "18f", 0.0197, 0.587, 0.6608], ["Br", "18f", 0.0501, 0.1757, 0.3367]], "relaxed_in": "r²SCAN+rVV10", "starting_structure": "a guess, made by putting other elements into another crystal's structure, and relaxing or resizing it with learned potentials"}, "ground_state": {"method": "r²SCAN+rVV10", "program": "dft", "energy_above_hull_meV_per_atom": 0, "magnetic_order": "antiferromagnetic", "kind_of_order_is_decided_in_this_method": false}, "notes_on_the_results": {"notes": ["Every transition is moved up by 0.36 eV, which makes the least direct gap 0.54 eV, as in HSE06. The band gap in HSE06 is 0.47 eV, and without phonons nothing is absorbed between the two.", "The transition across r²SCAN+rVV10's least direct gap is forbidden or nearly so: its Kane energy 2|p|²/m is under 0.01 eV. The first transition at that point whose mean Kane energy is 1 eV or more lies 3.03 eV higher.", "Some polarisation reaches 1 per μm at 0.56 eV, and at 0.68 eV all of them do, a spread of 0.12 eV. By axis, it is first reached at 0.61 eV across c and 0.57 eV along c.", "Up to 8 eV, the mean ε₂, smoothed by 0.1 eV, has peaks of 5.8 at 0.7 eV, 3.7 at 2.4 eV, 7.1 at 3.7 eV and 5.2 at 6.8 eV.", "Light of 589 nm lies above the direct gap, so the index there is the real part of a complex one, which we haven't tested and which can change fast with the wavelength. The mean index doesn't rise from 656 nm to 486, where it is 2.76 and 2.45, so it has no Abbe number.", "The mean indices, the absorption, its onsets and the efficiency are from n and k averaged over the three principal polarisations, whose permittivities are the eigenvalues of the complex tensor. The electronic permittivity is the mean of those eigenvalues in the static limit, and so needn't be the mean index squared. At 589 nm the three polarisations have indices of 2.88, 2.90 and 2.97, and coefficients 4πk/λ of 10, 3.7 and 11 per μm. The calculated state has less symmetry than the space group, so the principal polarisations aren't those that the space group singles out, and this spectrum is that of one domain. A figure across c is from ε averaged over that plane. The onsets that are given for single polarisations are for linear ones, which needn't be these. Where the polarisations differ much, a real film or powder can be far from their mean, depending on its grains' size and orientation.", "Sunlight (AM1.5G) offers 66.8 mA/cm² above the band gap of 0.47 eV, of which a film 500 nm thick on a mirror, with no reflection at its front, absorbs 51.2 by direct transitions. With only the radiative loss of a perfect absorber with that gap, a film's efficiency would be 9.7%. That is as uncertain as the absorption near the edge.", "The shift exceeds the gap that it corrects, so the strength of the absorption near the edge is uncertain. Where that absorption is strong, the index is uncertain too, even at long wavelengths. In a magnet one shift for all transitions is crude, and those within an ion's own shell, which colour many such crystals, are missing.", "The order of its spins splits polarisations that the given structure makes alike, so the spread of the onsets is unsure, and the birefringence may owe something to that order.", "The remaining notes are on the crystal's structure and ground state.", "The magnetic order is undecided, since the lowest states are too close to rank with confidence. The spins lie 8.6 Å or more apart and hardly couple, so they would be paramagnetic at all but the lowest temperatures."]}, "run_times": {"this_property": ["HSE06 single point with band energies, 3 runs (40 atoms, 4 k-points, spin-polarised): from 2.3 min (bands at 6 k-points) to 7.2 min (bands at 19 k-points) on 32 vCPUs (Intel Xeon), summing to 16 min.", "PBEsol+U single point, 4 runs (40 atoms, 4 k-points, spin-polarised): 30 to 35 s each on 4 vCPUs (Intel Xeon), summing to 2.2 min.", "PBEsol+U search for the lowest filling of the orbitals (40 atoms, 4 k-points, spin-polarised, light settings): 91 s on 4 vCPUs (Intel Xeon).", "HSE06 single point (40 atoms, 4 k-points, spin-polarised): 2.0 min on 32 vCPUs (Intel Xeon).", "r²SCAN+rVV10 single point with independent-particle optics (40 atoms, 108 k-points, 445 bands, k·p interpolation between the k-points, spin-polarised): 14 min on 16 vCPUs (Intel Xeon).", "r²SCAN+rVV10 single point with independent-particle optics (40 atoms, 108 k-points, 1 k-point for the optics, 130 empty bands, spin-polarised): 39 min on 16 vCPUs (Intel Xeon).", "Together these used 24 vCPU-hours."]}}